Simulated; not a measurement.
{"formula": "K2VBr4F2", "space_group": "I4/mmm", "property": "altermagnetism and spin splitting", "method": {"name": "r²SCAN+U+rVV10 (U = 1 eV on V)", "program": "dft", "known_error": "Its classing of a given order agreed with a second analysis for all 137 antiferromagnets in our tests, so it is as sure as the calculated order and structure."}, "notes": ["In the calculated order, spins are opposed in half of the V–V pairs at 6.74 Å and in all at 7.38 Å. The real crystal's pattern can be another.", "The remaining notes are on the crystal's structure and ground state.", "In our tests on five chlorides and bromides, the gap in r²SCAN with a U was up to 1.5 eV too narrow. We have tested no fluoride, whose gap may be several eV too narrow.", "r²SCAN+U+rVV10 can choose the wrong magnetic order, or give one to a crystal that really has none.", "A U can give moments to a compound with one d electron that really has none, as it does the metal SrVO₃, and VO₂, whose ions really pair."], "structure": {"cell": {"a": 7.377, "c": 8.535}, "sites": [["K", "4d", 0, 0.5, 0.25], ["V", "2a", 0, 0, 0], ["Br", "8h", 0.2424, 0.2424, 0], ["F", "4e", 0, 0, 0.2064]], "relaxed_in": "r²SCAN+U+rVV10 (U = 1 eV on V)", "starting_structure": "a calculated one, made by putting other elements into a structure from the Materials Project or the Crystallography Open Database and relaxing it with the learned potential PET-OMat"}, "values": {"is_altermagnet": false, "largest_spin_moment_within_a_sphere_μB": 0.74}, "ground_state": {"method": "r²SCAN+U+rVV10", "program": "dft", "energy_above_hull_meV_per_atom": 20, "magnetic_order": "antiferromagnetic"}, "notes_on_the_results": {"notes": ["It isn't an altermagnet, since a translation takes one spin's atoms to the other's, which makes the two spins' bands the same at every k-point. None of the orders that were searched is one."]}}